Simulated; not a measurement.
{"formula": "Hf5Sb9", "space_group": "P4/n", "property": "relaxed structure and formation energy", "method": {"name": "r²SCAN", "program": "dft", "known_error": "On compounds other than oxides and halides in our tests, it missed measured formation enthalpies by 0.06 eV per atom and volumes by 1.6% on average. Its competing phases and elements may have used any of our builds. Put on one zero, their energies agreed within 0.13 meV per atom in nine of ten, but about one magnetic run in fifty ended in another state."}, "notes": ["A learned potential took the relaxation's first steps, and DFT finished it. No distortion of lower symmetry was looked for, except any that an order of spins or orbitals brings, so the crystal may be unstable against one.", "The values with spin–orbit coupling rest on a further run, with no atom moved. All the others leave it out.", "The hull is built from a list of measured and predicted phases of these elements, in the same method. Most of those were relaxed by a learned potential and then loosely by DFT, which in a few left the potential's cell as it was.", "In our tests the cohesive energies of 22 transition metals missed by 0.4 eV per atom on average, and a compound carries its elements' errors in proportion.", "The states at the Fermi level are averaged over about 0.1 eV.", "A label such as Hf1 counts that element's sites, in the structure's order.", "The formation energy is relative to hcp Hf and rhombohedral Sb.", "Our list of phases has no other structure of this formula, so none was compared."], "values": {"formation_energy_eV_per_atom": -0.498, "energy_above_hull_meV_per_atom": 0, "cohesive_energy_eV_per_atom": 4.41, "band_gap_eV": 0.0, "states_at_fermi_level_per_eV_per_atom": 0.36, "unenhanced_sommerfeld_coefficient_mJ_per_K2_per_mol_of_atoms": 0.84, "density_g_per_cm3": 9.76, "volume_Å3_per_atom": 24.15, "magnetic_order": "none", "formation_energy_with_spin_orbit_eV_per_atom": -0.5, "band_gap_with_spin_orbit_eV": 0.0, "states_at_fermi_level_with_spin_orbit_per_eV_per_atom": 0.34, "dimensions_of_bonding": 3, "is_polar": false, "nearest_neighbours_Å": {"Hf–Sb": 2.91}, "neighbours": {"Hf1": "9 Sb (4 at 3.01, 1 at 3.07 and 4 at 3.08 Å)", "Hf2": "8 Sb at 2.91 to 3.19 Å", "Sb1": "5 Hf (4 at 2.95 and 1 at 3.07 Å) and 4 Sb at 3.44 Å", "Sb2": "4 Hf at 2.91 to 3.19 Å and 3 Sb (1 at 3.00 and 2 at 3.04 Å)", "Sb3": "5 Hf at 2.93 to 3.07 Å and 4 Sb (2 at 3.42, 1 at 3.44 and 1 at 3.53 Å)"}, "shortest_distances_of_other_pairs_Å": {"Hf–Hf": 3.88}, "lowest_mixture_of_other_formulas": [{"formula": "HfSb2", "space_group": "Pnnm", "share_of_atoms": 0.857, "formation_energy_eV_per_atom": -0.47, "structure_is_from": "the Materials Project"}, {"formula": "HfSb", "space_group": "Cmcm", "share_of_atoms": 0.143, "formation_energy_eV_per_atom": -0.624, "structure_is_from": "the Materials Project"}], "energy_above_that_mixture_meV_per_atom": -6}, "structure": {"origin_choice": 2, "cell": {"a": 8.816, "c": 8.701}, "sites": [["Hf", "2c", 0.25, 0.25, 0.244], ["Hf", "8g", 0.0429, 0.6447, 0.2337], ["Sb", "2c", 0.25, 0.25, 0.8913], ["Sb", "8g", 0.0203, 0.169, 0.4977], ["Sb", "8g", 0.0537, 0.6531, 0.8813]], "relaxed_in": "r²SCAN", "before_relaxation": {"source": "a calculated one from the Materials Project", "space_group": "P4/n", "origin_choice": 2, "cell": {"a": 8.809, "c": 8.694}, "sites": [["Hf", "2c", 0.25, 0.25, 0.2438], ["Hf", "8g", 0.0431, 0.6446, 0.2331], ["Sb", "2c", 0.25, 0.25, 0.8922], ["Sb", "8g", 0.0199, 0.1694, 0.4975], ["Sb", "8g", 0.0535, 0.6532, 0.8816]]}}, "notes_on_the_results": {"notes": ["The relaxed crystal is itself among the listed phases, one from the Materials Project, and the Materials Project or the COD lists a sample in its space group.", "No lower state came from starting with parallel spins."]}, "run_times": {"relaxation_and_ground_state": ["The learned potential PET-MAD, first guess at the structure, which DFT may not use (28 atoms): 9 s on 4 vCPUs (AMD EPYC).", "r²SCAN single point, 5 runs (28 atoms): from 8 s (54 k-points, light settings) to 30 s (128 k-points) on 16 vCPUs (AMD EPYC), summing to 1.7 min.", "r²SCAN relaxation (28 atoms, 54 k-points, 5 steps): 28 s on 16 vCPUs (AMD EPYC).", "r²SCAN single point with band energies (28 atoms, 96 k-points, bands at 68 k-points): 47 s on 16 vCPUs (AMD EPYC).", "r²SCAN single point with density of states (28 atoms, 36 k-points, 288-point k-mesh for the density of states): 31 s on 16 vCPUs (AMD EPYC).", "r²SCAN+SOC single point with density of states (28 atoms, 36 k-points, 288-point k-mesh for the density of states): 2.2 min on 16 vCPUs (AMD EPYC).", "Together these used 91 vCPU-minutes."]}}